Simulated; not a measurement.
{"formula": "La2Pd3Ge", "space_group": "Fmmm", "property": "electric field gradients and quadrupole couplings", "method": {"name": "r²SCAN", "program": "our DFT code", "known_error": "In our tests on 74 crystals, 83 quadrupole couplings of various elements lay typically 10% from the measured ones, and within 25% four times in five, though small ones can be far off."}, "notes": ["The gradients are for atoms at rest. Vzz is the tensor's principal value of largest size. A coupling is the size of eQVzz/h, for the isotope's tabulated quadrupole moment Q (Stone, IAEA, INDC(NDS)-0833, 2021). A site's number counts its element's sites in the structure's order."], "caution": "Some of these results are doubtful; see the notes after them.", "structure": {"cell": {"a": 7.984, "b": 8.84, "c": 15.519}, "sites": [["La", "8f", 0.25, 0.25, 0.25], ["La", "8g", 0.2487, 0, 0], ["Pd", "8i", 0, 0, 0.1738], ["Pd", "16m", 0, 0.2403, 0.4143], ["Ge", "8i", 0, 0, 0.3334]], "relaxed_in": "r²SCAN", "starting_structure": "a calculated one from the Alexandria database"}, "values": {"sites": {"La1": {"Vzz_1e21_V_per_m2": 2.62, "asymmetry": 0.58, "Vzz_axis": "along c", "isotope": "139La", "quadrupole_coupling_size_MHz": 13.1, "highest_NQR_line_MHz": 2.7}, "La2": {"Vzz_1e21_V_per_m2": -4.99, "asymmetry": 0.68, "Vzz_axis": "along a", "isotope": "139La", "quadrupole_coupling_size_MHz": 24.9, "highest_NQR_line_MHz": 5.06}, "Pd1": {"Vzz_1e21_V_per_m2": 8.61, "asymmetry": 0.68, "isotope": "105Pd", "quadrupole_coupling_size_MHz": 137, "highest_NQR_line_MHz": 38.4}, "Pd2": {"Vzz_1e21_V_per_m2": 11.5, "asymmetry": 0.62, "isotope": "105Pd", "quadrupole_coupling_size_MHz": 183, "highest_NQR_line_MHz": 51.5}, "Ge": {"Vzz_1e21_V_per_m2": 3.85, "asymmetry": 0.57, "isotope": "73Ge", "quadrupole_coupling_size_MHz": 18.3, "highest_NQR_line_MHz": 2.96}}}, "ground_state": {"method": "r²SCAN", "program": "our DFT code", "energy_above_hull_meV_per_atom": 73, "magnetic_order": "none"}, "notes_on_the_results": {"notes": ["The gradient at Pd1 and Pd2 is what is left of large parts that cancel. In our repeats of gradients over 0.3 × 10²¹ V/m² that passed our other checks, our DFT code's and VASP's sizes differed by over a quarter at 3 of 36 sites of Pd and 12 of 55 of Pt.", "At Pd1, Pd2 and Ge, a coarser mesh of k-points may change the gradient by up to a quarter, or by 0.04 × 10²¹ V/m² where it is small."]}, "run_times": {"this_property": ["Our DFT code, r²SCAN single point with electric field gradients, 2 runs (12 atoms): 14 s (400 k-points) and 36 s (720 k-points) on 16 vCPUs (Intel Xeon)."]}}